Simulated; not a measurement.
{"formula": "Y2AuAl6Si4", "space_group": "R-3m", "property": "Bader charges", "method": {"name": "r²SCAN, with Bader's analysis of the density", "program": "our DFT code", "known_error": "In our tests on over 100 crystals, our DFT code's and VASP's mean charges of an element differed by 0.01 e in the median, and by about 0.3 e at most, in perchlorates, where our DFT code's match a calculation with all the electrons."}, "notes": ["Sites are numbered by element in the order of the structure's list, and are given only where an element's atoms differ by 0.05 e or more.", "A Bader charge is not an oxidation state: in a salt it's usually smaller, and in an alloy it also counts how the atoms share the space.", "Our own script averages the atoms' charges, and gives any maximum of the density on a bond between two like atoms of a non-metal or metalloid to those atoms.", "Electrons between the atoms, as in an electride, count as an atom's unless the density has a maximum there.", "The values leave out spin–orbit coupling."], "values": {"mean_charges_e": {"Y": 1.65, "Au": -4.02, "Al": 1.86, "Si": -2.61}, "charges_of_unlike_sites_e": {"Al1": 1.83, "Al2": 1.81, "Al3": 1.95}, "mean_basin_volumes_Å3": {"Y": 16.3, "Au": 38.6, "Al": 7.9, "Si": 34.0}}, "structure": {"cell": {"a": 4.182, "c": 50.526}, "sites": [["Y", "6c", 0, 0, 0.4343], ["Au", "3a", 0, 0, 0], ["Al", "6c", 0, 0, 0.0514], ["Al", "6c", 0, 0, 0.1852], ["Al", "6c", 0, 0, 0.3171], ["Si", "6c", 0, 0, 0.1354], ["Si", "6c", 0, 0, 0.2664]], "relaxed_in": "r²SCAN", "starting_structure": "a calculated one, made by putting other elements into a structure from the Materials Project or the Crystallography Open Database and relaxing it with the learned potential PET-OMat"}, "ground_state": {"method": "r²SCAN", "program": "our DFT code", "energy_above_hull_meV_per_atom": 0, "magnetic_order": "none"}, "run_times": {"this_property": ["Our DFT code, r²SCAN single point with Bader charges (13 atoms, 361 k-points): 25 s on 4 vCPUs (AMD EPYC)."]}}